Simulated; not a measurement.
{"formula": "WMoTeSe3", "space_group": "P-6m2", "property": "effective masses", "method": {"name": "r²SCAN+rVV10 without spin–orbit coupling or phonons, as the bare bands' conductivity masses, averaged over each edge's carriers at 300 K", "program": "The DFT code and BoltzTraP2 26.3.1", "known_error": "In our tests against HSE06 with spin–orbit coupling, r²SCAN's mean masses were 8% off for the electrons of 12 semiconductors and 13% off for the holes of nine, which were mostly too light."}, "notes": ["A carrier's mass is the harmonic mean over directions.", "The distance to the next band is the least at one k-point, among the states within 0.1 eV of the edge.", "Spin–orbit coupling on its heavy atoms can change the masses markedly.", "Values are capped at 50 mₑ. A heavier mass is only rough, and the interpolation's noise can make it far too light.", "The remaining notes are on the crystal's structure and ground state.", "Without spin–orbit coupling, a narrow gap in r²SCAN+rVV10 of a compound of Sb, Te, Hg or Tl can be too wide as well as too narrow."], "values": {"electron_mass_mₑ": 0.77, "electron_masses_by_direction_mₑ": {"in the ab plane": 0.51, "along c": "over 50"}, "electron_density_of_states_mass_mₑ": 1.3, "effective_density_of_conduction_states_at_300_K_per_cm3": 3.9e+19, "conduction_bottom_at": "K", "distance_to_the_next_conduction_band_eV": 0.27, "hole_mass_mₑ": 0.94, "hole_masses_by_direction_mₑ": {"in the ab plane": 0.63, "along c": "over 50"}, "hole_density_of_states_mass_mₑ": 2.4, "effective_density_of_valence_states_at_300_K_per_cm3": 9.4e+19, "valence_top_at": "M", "distance_to_the_next_valence_band_eV": 1.1}, "structure": {"cell": {"a": 3.356, "c": 26.845}, "sites": [["W", "2g", 0, 0, 0.2426], ["Mo", "1c", "1/3", "2/3", 0], ["Mo", "1d", "1/3", "2/3", 0.5], ["Te", "2g", 0, 0, 0.4304], ["Se", "2g", 0, 0, 0.0611], ["Se", "2h", "1/3", "2/3", 0.1813], ["Se", "2h", "1/3", "2/3", 0.304]], "relaxed_in": "r²SCAN+rVV10", "starting_structure": "a calculated one from the Alexandria database"}, "ground_state": {"method": "r²SCAN+rVV10", "program": "dft", "energy_above_hull_meV_per_atom": 26, "magnetic_order": "none"}, "notes_on_the_results": {"notes": ["Electrons, whose edge lies at K: 0.51 mₑ in the ab plane and over 290 along c, with a harmonic mean of 0.77. Their density-of-states mass, with all bands and valleys, is 1.35 mₑ. At the edge's own wavevector, the next band lies 0.27 eV higher. Among the states within 0.1 eV of the edge, that vertical distance is no smaller.", "Holes, whose edge lies at M: 0.63 mₑ in the ab plane and over 100000 along c, with a harmonic mean of 0.94. Their density-of-states mass, with all bands and valleys, is 2.42 mₑ. At the edge's own wavevector, the next band lies 1.10 eV lower. Among the states within 0.1 eV of the edge, that vertical distance is no smaller."]}, "run_times": {"this_property": ["r²SCAN+rVV10 single point with band energies, 5 runs (12 atoms, 162 k-points): from 14 s (bands at 38 k-points) to 39 s (bands at 320 k-points) on 16 vCPUs (AMD EPYC), summing to 2.0 min.", "r²SCAN+rVV10 single point with band energies (12 atoms, 162 k-points, bands at 2 k-points): 20 s on 4 vCPUs (AMD EPYC).", "BoltzTraP2, band interpolation and Boltzmann transport (12 atoms, 5 bands, 212 irreducible k-points): 4 s on 4 vCPUs (AMD EPYC).", "Together these used 34 vCPU-minutes."]}}